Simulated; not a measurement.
{"formula": "CeRhAl", "space_group": "Pnma", "property": "orbital make-up of the electronic states", "method": {"name": "r²SCAN, with Löwdin's projections of the states", "program": "our DFT code", "known_error": "In our tests on 61 crystals, our DFT code and VASP agreed within 0.05 eV on a centre and 1 point on a share nine times in ten, but another choice of orbitals often changes a share by 10 to 60% of itself, and typically moves a centre by 0.1 eV, or by 0.3 for an early metal's d and 0.7 for a metal's p."}, "notes": ["Our DFT code projects the states on free atoms' orbitals, made orthogonal by Löwdin's method, and our own script averages over energy, so counts and shares are approximate.", "A shell's centre is the mean energy of the middle 80% of its filled states, over all its element's atoms, and its marks are the means around their 10% and 90% points. Its count includes its share of the bonds, so a formally empty shell has one too.", "Energies are from the Fermi level, and states are counted down to −12 eV, or −17 for Ce 5d and Al 3p. A shell may have gaps between its marks, so its centre is a mean and needn't be a level. Weight in a distant band can pull a mark far out, and the centre too.", "Densities of states are of both spins, and are converged to about 5%, except beside narrow peaks and in dips. Those at the Fermi level are averaged over about 0.1 eV, so beside a steep edge they take in its tail.", "The rest of the states lies in shells that aren't named, such as most elements' outer s, or in no orbital, as between the atoms. Most metals' empty p shells aren't projected on, so their neighbours' counts and shares take in part of that weight.", "The d shell of Ce is wide enough to take in part of the neighbours' states, so its weight in the filled states and at the Fermi level can be too high.", "These states are calculated without spin–orbit coupling, which would split Ce 4f.", "The remaining notes are on the crystal's structure and ground state.", "r²SCAN leaves the 4f electron of trivalent Ce at the Fermi level, which can make an insulator a metal. A partly filled 4f shell has several states in r²SCAN, and a calculation can end in one that is up to 0.1 eV per atom above the lowest.", "r²SCAN can give a metal moments that are too large, or that the real one lacks, and can choose the wrong order."], "caution": "The crystal's structure or ground state is in some doubt; see the notes after the results.", "structure": {"cell": {"a": 7.108, "b": 4.236, "c": 15.767}, "sites": [["Ce", "4c", 0.026, 0.25, 0.2201], ["Ce", "4c", 0.1536, 0.25, 0.4403], ["Rh", "4c", 0.2114, 0.25, 0.0777], ["Rh", "4c", 0.2664, 0.25, 0.8174], ["Al", "4c", 0.0069, 0.25, 0.9392], ["Al", "4c", 0.1481, 0.25, 0.6499]], "relaxed_in": "r²SCAN", "starting_structure": "a calculated one from the Materials Project"}, "values": {"filled_shells": {"Ce 5d": {"electrons_per_atom": 2.3, "centre_eV": -2.49, "lower_mark_eV": -5.1, "upper_mark_eV": -0.4}, "Ce 4f": {"electrons_per_atom": 1.1, "centre_eV": -0.67, "lower_mark_eV": -2.7, "upper_mark_eV": 0.0}, "Rh 4d": {"electrons_per_atom": 8.3, "centre_eV": -2.78, "lower_mark_eV": -4.0, "upper_mark_eV": -1.7}, "Al 3p": {"electrons_per_atom": 2.0, "centre_eV": -2.56, "lower_mark_eV": -5.2, "upper_mark_eV": -0.4}}, "states_at_the_fermi_level_per_eV_per_atom": 1.11, "mean_states_per_eV_per_atom_in_ranges_from_the_fermi_level": {"−1.5 to 0 eV": 0.7, "−0.3 to 0 eV": 1.12, "0 to 0.3 eV": 1.1, "0 to 1.5 eV": 2.79}, "shares_at_the_fermi_level_percent": {"Ce 4f": 56, "Ce 5d": 18, "Al 3p": 12, "Rh 4d": 8, "the rest": 6}, "states_at_the_fermi_level_per_eV_per_atom_of_its_element": {"Ce 5d": 0.61, "Ce 4f": 1.85, "Rh 4d": 0.28, "Al 3p": 0.41}}, "ground_state": {"method": "r²SCAN", "program": "our DFT code", "energy_above_hull_meV_per_atom": 0, "magnetic_order": "ferromagnetic", "kind_of_order_is_decided_in_this_method": false}, "notes_on_the_results": {"notes": ["Within 1.5 eV of the Fermi level the density of states, per eV and atom and averaged over about 0.1 eV, is highest (4.47) at +0.80 eV. Within 1.5 eV of the Fermi level it is lowest (0.30) at the lower end of that range.", "The remaining notes are on the crystal's structure and ground state.", "The magnetic order is undecided, since the lowest states are too close to rank with confidence."]}, "run_times": {"this_property": ["Our DFT code, r²SCAN single point with density of states (24 atoms, 135 k-points, 800-point k-mesh for the density of states, spin-polarised): 3.7 min on 32 vCPUs (AMD EPYC)."]}}